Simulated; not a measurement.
{"formula": "BaRh2GaAs", "space_group": "I4mm", "property": "band gap", "method": {"name": "HSE06, without phonons or spin–orbit coupling", "program": "dft", "known_error": "In our tests HSE06 closed several narrow gaps, of up to 0.3 eV, and an optical one of 0.75 eV. A zero can also be false where the real crystal has a lower symmetry."}, "structure": {"cell": {"a": 4.201, "c": 12.102}, "sites": [["Ba", "2a", 0, 0, 0], ["Rh", "4b", 0, 0.5, 0.2405], ["Ga", "2a", 0, 0, 0.3455], ["As", "2a", 0, 0, 0.6409]], "relaxed_in": "r²SCAN", "starting_structure": "a calculated one from the Open Quantum Materials Database"}, "values": {"band_gap_eV": 0.0}, "ground_state": {"method": "r²SCAN", "program": "dft", "energy_above_hull_meV_per_atom": 31, "band_gap_eV": 0.0, "magnetic_order": "none"}, "run_times": {"this_property": ["HSE06 single point with band energies (5 atoms, 147 k-points, bands at 6 k-points): 17 s on 16 vCPUs (AMD EPYC)."]}}